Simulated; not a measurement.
{"formula": "TmAcWO6", "space_group": "P312", "property": "relaxed structure and formation energy", "method": {"name": "r²SCAN", "program": "Our DFT code, and our DFT code for spin–orbit coupling", "known_error": "On compounds of trivalent lanthanides with 4f in the core in our tests, it missed measured volumes by 1.5% and five formation enthalpies by 0.1 eV per atom on average."}, "notes": ["A learned potential took the relaxation's first steps, and DFT finished it. No distortion of lower symmetry was looked for, except any that an order of spins or orbitals brings, so the crystal may be unstable against one.", "The values with spin–orbit coupling rest on a further run, with no atom moved. All the others leave it out.", "The hull is built from a list of measured and predicted phases of these elements, in the same method. Most of those were relaxed by a learned potential and then loosely by DFT, which in a few left the potential's cell as it was.", "Our list of phases has no other structure of this formula, so none was compared.", "Tm is calculated as trivalent, with its 4f electrons held in the core, so their moment and levels are left out. Its PAW file is pslibrary's, regenerated with an added f projector that was set by agreement with VASP.", "Actinium has no stable isotope, so this crystal is radioactive.", "The gap in r²SCAN is usually too narrow, unless a real 4f level lies inside it.", "With spin–orbit coupling a gap in r²SCAN is usually too narrow, so it needn't be nearer the real one than the gap without."], "values": {"formation_energy_eV_per_atom": -3.265, "energy_above_hull_meV_per_atom": 65, "band_gap_eV": 3.66, "gap_is_direct": true, "least_direct_gap_eV": 3.66, "density_g_per_cm3": 8.2, "volume_Å3_per_atom": 15.2, "magnetic_order_without_4f_moments": "none", "formation_energy_with_spin_orbit_eV_per_atom": -3.258, "band_gap_with_spin_orbit_eV": 3.56, "least_direct_gap_with_spin_orbit_eV": 3.56, "dimensions_of_bonding": 3, "is_polar": false, "nearest_neighbours_Å": {"W–O": 1.93, "Tm–O": 2.19, "Ac–O": 2.54}, "neighbours": {"Tm": "6 O at 2.19 Å [TmO₆ octahedron, angles 73 to 97°]", "Ac": "6 O at 2.54 Å [AcO₆ octahedron, angles 87 to 98°]", "W": "6 O at 1.93 Å [WO₆ octahedron, angles 85 to 93°]", "O": "1 W at 1.93 Å, 1 Tm at 2.19 Å and 1 Ac at 2.54 Å"}, "shortest_distances_of_other_pairs_Å": {"Tm–W": 3.17}, "lowest_mixture_of_other_formulas": [{"formula": "Ac2W2O9", "space_group": "P-1", "share_of_atoms": 0.481, "formation_energy_eV_per_atom": -3.066, "structure_is_by_analogy": true}, {"formula": "Tm6WO12", "space_group": "R-3", "share_of_atoms": 0.352, "formation_energy_eV_per_atom": -3.724, "structure_is_from": "the Materials Project"}, {"formula": "Ac2WO6", "space_group": "P2_12_12_1", "share_of_atoms": 0.167, "formation_energy_eV_per_atom": -3.266, "structure_is_by_analogy": true}], "energy_above_that_mixture_meV_per_atom": 65}, "structure": {"cell": {"a": 5.498, "c": 5.224}, "sites": [["Tm", "1a", 0, 0, 0], ["Ac", "1d", "1/3", "2/3", 0.5], ["W", "1e", "2/3", "1/3", 0], ["O", "6l", 0.3692, 0.0546, 0.7906]], "relaxed_in": "r²SCAN", "before_relaxation": {"source": "a calculated one from the Alexandria database", "space_group": "P312", "cell": {"a": 5.564, "c": 5.254}, "sites": [["Tm", "1a", 0, 0, 0], ["Ac", "1d", "1/3", "2/3", 0.5], ["W", "1e", "2/3", "1/3", 0], ["O", "6l", 0.3674, 0.0508, 0.7892]]}}, "notes_on_the_results": {"notes": ["Through its 6 O, Tm shares edges with 3 W, and corners with 6 Ac. Through its 6 O, Ac shares corners with 6 Tm and 6 W. Through its 6 O, W shares edges with 3 Tm, and corners with 6 Ac.", "The formation energy is relative to hcp Tm (with weak ferromagnetic 5d moments in r²SCAN; another order or stacking of that metal may lie slightly lower), fcc Ac, bcc W and O₂ molecules.", "Formation energies here have false steps from one lanthanide to the next. In our tests against measurement, and relative to La₂O₃, the sesquioxides in plain r²SCAN are bound too weakly by 0.4 eV for each Pr, 0.25 for Nd and 0.1 for Sm, and too strongly for Tb to Tm. The steps are smaller in alloys. The energy above the hull mostly cancels these steps. These calculations overstate the lanthanides' contraction. In our r²SCAN tests against measured cells, insulators' volumes were typically 2% too large with Pr or Nd and 1 to 2% too small with Dy to Tm, against 0.5% too large with Y, La or Lu. Tm's empty 4f level may really lie below the conduction band, and narrow the gap.", "No moments survive from a start with parallel spins.", "The band gap is direct, at Γ.", "The earlier builds can't add it with PAW files that hold 4f electrons in the core. The two runs' gaps are 3.56 eV with the coupling and 3.67 eV without it, and the gap that is given adds that change to the ground state's own."]}, "run_times": {"relaxation_and_ground_state": ["The learned potential PET-OMat, first guess at the structure, which DFT may not use (9 atoms): 8 s on 4 vCPUs (Intel Xeon).", "Our DFT code, r²SCAN single point, 2 runs (9 atoms): 17 s (7×7×7 k-mesh) and 24 s (80 k-points, spin-polarised) on 4 vCPUs (Intel Xeon).", "Our DFT code, r²SCAN relaxation (9 atoms, 80 k-points, 6 steps): 32 s on 4 vCPUs (Intel Xeon).", "Our DFT code, r²SCAN single point with band energies, 2 runs (9 atoms, 81 k-points): 9 s (bands at 3 k-points) and 17 s (bands at 65 k-points) on 4 vCPUs (Intel Xeon).", "Our DFT code, r²SCAN single point with band energies (9 atoms, 4×4×4 k-mesh, bands at 7 k-points): 10 s on 4 vCPUs (Intel Xeon).", "Our DFT code, r²SCAN+SOC single point with band energies (9 atoms, 4×4×4 k-mesh, bands at 7 k-points, with a search for the band edges over many further k-points): 54 s on 4 vCPUs (Intel Xeon).", "Together these used 11 vCPU-minutes."]}}